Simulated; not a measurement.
{"material": "amorphous Si₀.₈Al₀.₂O₁.₆₃N₀.₁₈ on GaN", "family": "amorphous insulators on GaN and silicon carbide", "design": {"channel": "GaN", "host": "Si", "guest": "Al", "share": 0.2, "nitrogen": 0.1}, "what": "one periodic stack of amorphous Si₀.₈Al₀.₂O₁.₆₃N₀.₁₈ and GaN(0001), with two interfaces", "formula": "Al9Ga120H18N129O81Si36", "method": "Quenched from the melt with the learned potential PET-MAD, and partly relaxed in r²SCAN with the channel's inner planes held. The barriers use this stack's line-up, HSE06 edges for the channel, and dielectric-dependent PBE0 edges for the vibrating glass. The channel is two mirrored halves, whose backs are capped with hydrogen and face each other across a gap.", "check_against_measurements": {"summary": "Barriers for holes were compared with 18 photoemission values from three groups, mostly of simple oxides on GaN. A change of insulator within one group's values was 0.63 eV off, against 1.03 eV for predicting no change, but among the metal oxides alone it was hardly better than predicting no change. Barriers for electrons failed the same check (1.6 eV off, no better than no change), and oxynitrides, the interface's own dipole and the other properties are unchecked.", "properties": {"barrier for holes": {"bar": "missed, with an error in a change of 0.63 eV, where 0.5 was allowed and predicting no change gives 1.03", "least_change_taken_as_resolved": "0.65 eV"}}, "failed": {"barrier for electrons": "an error in a change of 1.63 eV, against a bar of 0.50 and 1.60 for predicting no change"}}, "known_limit": "Against 12 measured cases on GaN and SiC, ten of this method's conduction edges were within about 0.8 eV, as often high as low. MgO's was about 3 eV too low, and that of an oxide of Al and Ti 1.5 eV too high. So a change in the barrier for electrons between insulators was no better than predicting none.", "caveats": ["By our own rule, a cell is partly crystallised if its cations' strongest Bragg peak is over half a perfect crystal's. Glassy ones have 0.15 to 0.4 of it, and some lie between.", "The hybrid's gaps of these glasses can miss those of real films by about 2 eV either way. Silica's is 9.9 eV against a measured 8.9 (Afanas'ev and Stesmans, 2000), and MgO's barriers on GaN are 2.3 eV for holes and 0.1 for electrons, against a measured 1.2 and 2.8 (Supardan and colleagues, 2019)."], "against_photoemission": "This very pair wasn't compared. In the check's SiO₂ on GaN, the barrier for holes is within 0.1 eV of the median of 2 series of measurements (whose values span 1.2 eV). Nitrogen moves the valence edge, and this design may miss by another amount.", "quench_ps": 13.8, "partly_crystallised": false, "strongest_bragg_peak_of_the_cations": 0.248, "barriers_ev": {"electrons": 4.102, "holes": 0.964}, "r2scan_gap_at_one_k_point_ev": 0.475, "largest_force_left_ev_angstrom": 0.072, "structure_from_learned_potential": {"lattice_angstrom": [[9.567, 5.524, 0.0], [-9.567, 5.524, 0.0], [0.0, 0.0, 47.864]], "sites_fractional": [["Ga", 0.007, 0.4967, 0.586], ["Ga", 0.1773, 0.8325, 0.5877], ["Ga", 0.0003, 0.0079, 0.5859], ["Ga", 0.1587, 0.3207, 0.5884], ["Ga", 0.3445, 0.6481, 0.5863], ["Ga", 0.3422, 0.1834, 0.5855], ["Ga", 0.4857, 0.4867, 0.588], ["Ga", 0.6793, 0.8287, 0.5874], ["Ga", 0.499, 0.9941, 0.5882], ["Ga", 0.6722, 0.3329, 0.5786], ["Ga", 0.8383, 0.668, 0.5871], ["Ga", 0.8261, 0.153, 0.5847], ["N", 0.1774, 0.6653, 0.5747], ["N", 0.3359, 0.0049, 0.5749], ["N", 0.1729, 0.165, 0.5713], ["N", 0.3264, 0.4827, 0.5703], ["N", 0.5064, 0.8299, 0.575], ["N", 0.5111, 0.3366, 0.5703], ["N", 0.6655, 0.6543, 0.5743], ["N", 0.832, 0.993, 0.5702], ["N", 0.6621, 0.1605, 0.573], ["N", 0.8417, 0.5021, 0.5736], ["N", 0.0084, 0.8357, 0.5758], ["N", 0.9924, 0.3257, 0.5732], ["Ga", 0.1691, 0.6668, 0.5325], ["Ga", 0.3336, 0.0013, 0.5328], ["Ga", 0.1675, 0.1675, 0.5316], ["Ga", 0.3323, 0.4974, 0.5312], ["Ga", 0.5015, 0.8328, 0.533], ["Ga", 0.4994, 0.3342, 0.5303], ["Ga", 0.6654, 0.6644, 0.5329], ["Ga", 0.833, 0.9985, 0.5308], ["Ga", 0.6659, 0.1638, 0.5312], ["Ga", 0.8359, 0.5022, 0.5313], ["Ga", 0.0018, 0.8349, 0.5329], ["Ga", 0.0002, 0.3321, 0.5323], ["N", 0.0, 0.5, 0.5186], ["N", 0.1667, 0.8333, 0.5186], ["N", 0.0, 0.0, 0.5186], ["N", 0.1667, 0.3333, 0.5186], ["N", 0.3333, 0.6667, 0.5186], ["N", 0.3333, 0.1667, 0.5186], ["N", 0.5, 0.5, 0.5186], ["N", 0.6667, 0.8333, 0.5186], ["N", 0.5, 0.0, 0.5186], ["N", 0.6667, 0.3333, 0.5186], ["N", 0.8333, 0.6667, 0.5186], ["N", 0.8333, 0.1667, 0.5186], ["Ga", 0.0, 0.5, 0.4777], ["Ga", 0.1667, 0.8333, 0.4777], ["Ga", 0.0, 0.0, 0.4777], ["Ga", 0.1667, 0.3333, 0.4777], ["Ga", 0.3333, 0.6667, 0.4777], ["Ga", 0.3333, 0.1667, 0.4777], ["Ga", 0.5, 0.5, 0.4777], ["Ga", 0.6667, 0.8333, 0.4777], ["Ga", 0.5, 0.0, 0.4777], ["Ga", 0.6667, 0.3333, 0.4777], ["Ga", 0.8333, 0.6667, 0.4777], ["Ga", 0.8333, 0.1667, 0.4777], ["N", 0.1667, 0.6667, 0.4643], ["N", 0.3333, 1.0, 0.4643], ["N", 0.1667, 0.1667, 0.4643], ["N", 0.3333, 0.5, 0.4643], ["N", 0.5, 0.8333, 0.4643], ["N", 0.5, 0.3333, 0.4643], ["N", 0.6667, 0.6667, 0.4643], ["N", 0.8333, 1.0, 0.4643], ["N", 0.6667, 0.1667, 0.4643], ["N", 0.8333, 0.5, 0.4643], ["N", 0.0, 0.8333, 0.4643], ["N", 1.0, 0.3333, 0.4643], ["Ga", 0.1667, 0.6667, 0.4234], ["Ga", 0.3333, 1.0, 0.4234], ["Ga", 0.1667, 0.1667, 0.4234], ["Ga", 0.3333, 0.5, 0.4234], ["Ga", 0.5, 0.8333, 0.4234], ["Ga", 0.5, 0.3333, 0.4234], ["Ga", 0.6667, 0.6667, 0.4234], ["Ga", 0.8333, 1.0, 0.4234], ["Ga", 0.6667, 0.1667, 0.4234], ["Ga", 0.8333, 0.5, 0.4234], ["Ga", 0.0, 0.8333, 0.4234], ["Ga", 1.0, 0.3333, 0.4234], ["N", 0.0, 0.5, 0.41], ["N", 0.1667, 0.8333, 0.41], ["N", 0.0, 0.0, 0.41], ["N", 0.1667, 0.3333, 0.41], ["N", 0.3333, 0.6667, 0.41], ["N", 0.3333, 0.1667, 0.41], ["N", 0.5, 0.5, 0.41], ["N", 0.6667, 0.8333, 0.41], ["N", 0.5, 0.0, 0.41], ["N", 0.6667, 0.3333, 0.41], ["N", 0.8333, 0.6667, 0.41], ["N", 0.8333, 0.1667, 0.41], ["Ga", 0.0, 0.5, 0.3691], ["Ga", 0.1667, 0.8333, 0.3691], ["Ga", 0.0, 0.0, 0.3691], ["Ga", 0.1667, 0.3333, 0.3691], ["Ga", 0.3333, 0.6667, 0.3691], ["Ga", 0.3333, 0.1667, 0.3691], ["Ga", 0.5, 0.5, 0.3691], ["Ga", 0.6667, 0.8333, 0.3691], ["Ga", 0.5, 0.0, 0.3691], ["Ga", 0.6667, 0.3333, 0.3691], ["Ga", 0.8333, 0.6667, 0.3691], ["Ga", 0.8333, 0.1667, 0.3691], ["N", 0.1667, 0.6667, 0.3558], ["N", 0.3333, 1.0, 0.3558], ["N", 0.1667, 0.1667, 0.3558], ["N", 0.3333, 0.5, 0.3558], ["N", 0.5, 0.8333, 0.3558], ["N", 0.5, 0.3333, 0.3558], ["N", 0.6667, 0.6667, 0.3558], ["N", 0.8333, 1.0, 0.3558], ["N", 0.6667, 0.1667, 0.3558], ["N", 0.8333, 0.5, 0.3558], ["N", 0.0, 0.8333, 0.3558], ["N", 1.0, 0.3333, 0.3558], ["H", 0.3333, 1.0, 0.3345], ["H", 0.1667, 0.1667, 0.3345], ["H", 0.3333, 0.5, 0.3345], ["H", 0.5, 0.8333, 0.3345], ["H", 0.6667, 0.6667, 0.3345], ["H", 0.6667, 0.1667, 0.3345], ["H", 0.8333, 0.5, 0.3345], ["H", 0.0, 0.8333, 0.3345], ["H", 1.0, 0.3333, 0.3345], ["Ga", 0.0004, 0.5091, 0.0009], ["Ga", 0.1683, 0.8396, 0.0004], ["Ga", 0.9957, 0.0101, 0.9998], ["Ga", 0.1715, 0.3433, 0.0024], ["Ga", 0.3358, 0.6723, 0.0033], ["Ga", 0.3261, 0.1683, 0.9999], ["Ga", 0.5013, 0.5082, 0.9991], ["Ga", 0.6725, 0.8396, 0.0015], ["Ga", 0.5091, 0.0067, 0.9968], ["Ga", 0.6686, 0.3383, 0.0008], ["Ga", 0.8293, 0.6654, 0.9972], ["Ga", 0.831, 0.1716, 0.0027], ["N", 0.1672, 0.6748, 0.0145], ["N", 0.3397, 0.0064, 0.0118], ["N", 0.1643, 0.1718, 0.0143], ["N", 0.3385, 0.5059, 0.0153], ["N", 0.506, 0.8435, 0.0131], ["N", 0.4961, 0.3368, 0.011], ["N", 0.668, 0.6684, 0.0129], ["N", 0.8348, 0.0064, 0.0161], ["N", 0.6614, 0.1701, 0.0142], ["N", 0.8321, 0.5067, 0.0147], ["N", 0.9972, 0.838, 0.01], ["N", 0.0017, 0.3409, 0.013], ["Ga", 0.1663, 0.6675, 0.0548], ["Ga", 0.3355, 0.0011, 0.0536], ["Ga", 0.1661, 0.1668, 0.0547], ["Ga", 0.3348, 0.5006, 0.0553], ["Ga", 0.5018, 0.8362, 0.0542], ["Ga", 0.4995, 0.334, 0.0535], ["Ga", 0.6672, 0.6664, 0.0539], ["Ga", 0.8339, 0.0006, 0.0554], ["Ga", 0.6648, 0.1662, 0.0545], ["Ga", 0.8331, 0.5012, 0.0546], ["Ga", 0.9988, 0.8334, 0.0532], ["Ga", 0.0001, 0.3343, 0.0544], ["N", 0.0, 0.5, 0.0676], ["N", 0.1667, 0.8333, 0.0676], ["N", 0.0, 0.0, 0.0676], ["N", 0.1667, 0.3333, 0.0676], ["N", 0.3333, 0.6667, 0.0676], ["N", 0.3333, 0.1667, 0.0676], ["N", 0.5, 0.5, 0.0676], ["N", 0.6667, 0.8333, 0.0676], ["N", 0.5, 0.0, 0.0676], ["N", 0.6667, 0.3333, 0.0676], ["N", 0.8333, 0.6667, 0.0676], ["N", 0.8333, 0.1667, 0.0676], ["Ga", 0.0, 0.5, 0.1085], ["Ga", 0.1667, 0.8333, 0.1085], ["Ga", 0.0, 0.0, 0.1085], ["Ga", 0.1667, 0.3333, 0.1085], ["Ga", 0.3333, 0.6667, 0.1085], ["Ga", 0.3333, 0.1667, 0.1085], ["Ga", 0.5, 0.5, 0.1085], ["Ga", 0.6667, 0.8333, 0.1085], ["Ga", 0.5, 0.0, 0.1085], ["Ga", 0.6667, 0.3333, 0.1085], ["Ga", 0.8333, 0.6667, 0.1085], ["Ga", 0.8333, 0.1667, 0.1085], ["N", 0.1667, 0.6667, 0.1219], ["N", 0.3333, 1.0, 0.1219], ["N", 0.1667, 0.1667, 0.1219], ["N", 0.3333, 0.5, 0.1219], ["N", 0.5, 0.8333, 0.1219], ["N", 0.5, 0.3333, 0.1219], ["N", 0.6667, 0.6667, 0.1219], ["N", 0.8333, 1.0, 0.1219], ["N", 0.6667, 0.1667, 0.1219], ["N", 0.8333, 0.5, 0.1219], ["N", 0.0, 0.8333, 0.1219], ["N", 1.0, 0.3333, 0.1219], ["Ga", 0.1667, 0.6667, 0.1628], ["Ga", 0.3333, 1.0, 0.1628], ["Ga", 0.1667, 0.1667, 0.1628], ["Ga", 0.3333, 0.5, 0.1628], ["Ga", 0.5, 0.8333, 0.1628], ["Ga", 0.5, 0.3333, 0.1628], ["Ga", 0.6667, 0.6667, 0.1628], ["Ga", 0.8333, 1.0, 0.1628], ["Ga", 0.6667, 0.1667, 0.1628], ["Ga", 0.8333, 0.5, 0.1628], ["Ga", 0.0, 0.8333, 0.1628], ["Ga", 1.0, 0.3333, 0.1628], ["N", 0.0, 0.5, 0.1762], ["N", 0.1667, 0.8333, 0.1762], ["N", 0.0, 0.0, 0.1762], ["N", 0.1667, 0.3333, 0.1762], ["N", 0.3333, 0.6667, 0.1762], ["N", 0.3333, 0.1667, 0.1762], ["N", 0.5, 0.5, 0.1762], ["N", 0.6667, 0.8333, 0.1762], ["N", 0.5, 0.0, 0.1762], ["N", 0.6667, 0.3333, 0.1762], ["N", 0.8333, 0.6667, 0.1762], ["N", 0.8333, 0.1667, 0.1762], ["Ga", 0.0, 0.5, 0.217], ["Ga", 0.1667, 0.8333, 0.217], ["Ga", 0.0, 0.0, 0.217], ["Ga", 0.1667, 0.3333, 0.217], ["Ga", 0.3333, 0.6667, 0.217], ["Ga", 0.3333, 0.1667, 0.217], ["Ga", 0.5, 0.5, 0.217], ["Ga", 0.6667, 0.8333, 0.217], ["Ga", 0.5, 0.0, 0.217], ["Ga", 0.6667, 0.3333, 0.217], ["Ga", 0.8333, 0.6667, 0.217], ["Ga", 0.8333, 0.1667, 0.217], ["N", 0.1667, 0.6667, 0.2304], ["N", 0.3333, 1.0, 0.2304], ["N", 0.1667, 0.1667, 0.2304], ["N", 0.3333, 0.5, 0.2304], ["N", 0.5, 0.8333, 0.2304], ["N", 0.5, 0.3333, 0.2304], ["N", 0.6667, 0.6667, 0.2304], ["N", 0.8333, 1.0, 0.2304], ["N", 0.6667, 0.1667, 0.2304], ["N", 0.8333, 0.5, 0.2304], ["N", 0.0, 0.8333, 0.2304], ["N", 1.0, 0.3333, 0.2304], ["H", 0.3333, 1.0, 0.2517], ["H", 0.1667, 0.1667, 0.2517], ["H", 0.3333, 0.5, 0.2517], ["H", 0.5, 0.8333, 0.2517], ["H", 0.6667, 0.6667, 0.2517], ["H", 0.6667, 0.1667, 0.2517], ["H", 0.8333, 0.5, 0.2517], ["H", 0.0, 0.8333, 0.2517], ["H", 1.0, 0.3333, 0.2517], ["Si", 0.8118, 0.0148, 0.9522], ["Si", 0.593, 0.3735, 0.6968], ["O", 0.3933, 0.3528, 0.8647], ["O", 0.7201, 0.2037, 0.7637], ["O", 0.5517, 0.7666, 0.7565], ["Si", 0.7671, 0.3201, 0.8963], ["Si", 0.1956, 0.0107, 0.8115], ["Si", 0.3405, 0.53, 0.9504], ["O", 0.489, 0.6609, 0.7051], ["Al", 0.3175, 0.7972, 0.948], ["Si", 0.1205, 0.5783, 0.6988], ["O", 0.9256, 0.6175, 0.8433], ["Si", 0.8283, 0.1351, 0.7566], ["Al", 0.0157, 0.6594, 0.6448], ["O", 0.3894, 0.4871, 0.6664], ["O", 0.0774, 0.0316, 0.7941], ["O", 0.6077, 0.4777, 0.9101], ["O", 0.7711, 0.0887, 0.6212], ["O", 0.1638, 0.5248, 0.6699], ["O", 0.7272, 0.3867, 0.8681], ["O", 0.2776, 0.4901, 0.8393], ["Si", 0.7911, 0.7491, 0.6444], ["Si", 0.101, 0.1343, 0.7674], ["Si", 0.0787, 0.113, 0.6795], ["Si", 0.0834, 0.9225, 0.7222], ["O", 0.8692, 0.7613, 0.6734], ["O", 0.6239, 0.7836, 0.8111], ["O", 0.8073, 0.8505, 0.6183], ["Si", 0.5103, 0.0531, 0.9212], ["O", 0.9936, 0.8134, 0.8808], ["Si", 0.2318, 0.0057, 0.9415], ["O", 0.7713, 0.9993, 0.7772], ["Si", 0.1205, 0.4267, 0.8544], ["N", 0.6619, 0.8722, 0.8659], ["O", 0.8519, 0.4512, 0.9174], ["N", 0.013, 0.2256, 0.7567], ["O", 0.9816, 0.0665, 0.9627], ["O", 0.509, 0.9583, 0.8958], ["Si", 0.9141, 0.129, 0.6373], ["O", 0.983, 0.5396, 0.9643], ["Si", 0.9616, 0.7743, 0.8479], ["O", 0.1354, 0.5339, 0.8799], ["O", 0.2503, 0.1288, 0.9631], ["O", 0.5154, 0.2839, 0.7774], ["O", 0.7445, 0.5178, 0.7007], ["Si", 0.4156, 0.4747, 0.8392], ["Al", 0.6299, 0.1285, 0.7283], ["O", 0.0931, 0.9677, 0.9242], ["O", 0.5013, 0.9127, 0.7888], ["Si", 0.6143, 0.8633, 0.7836], ["O", 0.7708, 0.0991, 0.7247], ["Al", 0.6564, 0.612, 0.9334], ["N", 0.2655, 0.7077, 0.7152], ["O", 0.5976, 0.2449, 0.7111], ["O", 0.8643, 0.6611, 0.6277], ["Si", 0.3208, 0.8784, 0.7094], ["O", 0.431, 0.4323, 0.8076], ["O", 0.0914, 0.9843, 0.6915], ["Si", 0.4502, 0.9798, 0.8129], ["O", 0.3859, 0.3246, 0.6149], ["O", 0.2094, 0.8687, 0.9608], ["O", 0.2619, 0.4284, 0.722], ["O", 0.2348, 0.9356, 0.7266], ["O", 0.0071, 0.2309, 0.9256], ["Si", 0.3506, 0.86, 0.6464], ["O", 0.1901, 0.087, 0.8745], ["O", 0.254, 0.7425, 0.9154], ["O", 0.9309, 0.0374, 0.6616], ["N", 0.9828, 0.3997, 0.836], ["Si", 0.8322, 0.4818, 0.9496], ["O", 0.2614, 0.2583, 0.9152], ["N", 0.0153, 0.6343, 0.6827], ["O", 0.1877, 0.7913, 0.6305], ["Al", 0.4513, 0.759, 0.7284], ["Si", 0.7572, 0.8996, 0.8965], ["O", 0.486, 0.9693, 0.953], ["O", 0.3006, 0.9553, 0.8005], ["O", 0.1019, 0.8877, 0.8327], ["Si", 0.5033, 0.8654, 0.8692], ["O", 0.7013, 0.3476, 0.9637], ["Si", 0.8703, 0.4543, 0.8361], ["N", 0.58, 0.5873, 0.8511], ["Al", 0.1379, 0.2109, 0.9424], ["Al", 0.6014, 0.4636, 0.875], ["O", 0.9674, 0.2822, 0.6512], ["Si", 0.3869, 0.2862, 0.792], ["Si", 0.2708, 0.6285, 0.8981], ["O", 0.1897, 0.4446, 0.6188], ["O", 0.4551, 0.9776, 0.6254], ["Si", 0.4035, 0.4951, 0.7035], ["O", 0.4376, 0.8993, 0.8423], ["O", 0.0012, 0.5103, 0.6266], ["O", 0.2178, 0.204, 0.6617], ["O", 0.3626, 0.0527, 0.9213], ["O", 0.731, 0.8558, 0.9654], ["O", 0.0366, 0.4356, 0.7184], ["O", 0.3152, 0.5328, 0.9175], ["Si", 0.4698, 0.6427, 0.6488], ["O", 0.7755, 0.1228, 0.9671], ["O", 0.5388, 0.3406, 0.6646], ["Si", 0.0846, 0.4361, 0.6427], ["O", 0.7247, 0.7567, 0.9114], ["O", 0.4006, 0.7047, 0.877], ["O", 0.4979, 0.5451, 0.9584], ["O", 0.058, 0.2088, 0.702], ["O", 0.0293, 0.1467, 0.6135], ["O", 0.6314, 0.6873, 0.6547], ["Si", 0.0908, 0.3248, 0.7256], ["Si", 0.8891, 0.6622, 0.6967], ["N", 0.3298, 0.6609, 0.9652], ["N", 0.928, 0.0189, 0.8887], ["Si", 0.9679, 0.1949, 0.8931], ["O", 0.3102, 0.1733, 0.8178], ["O", 0.8365, 0.8008, 0.8386], ["O", 0.2241, 0.3707, 0.9639], ["O", 0.4823, 0.9465, 0.7227], ["O", 0.7696, 0.4134, 0.8098], ["O", 0.5688, 0.1378, 0.8172], ["O", 0.8492, 0.2396, 0.8862], ["O", 0.9539, 0.7615, 0.7241], ["O", 0.4791, 0.4082, 0.7114], ["O", 0.4073, 0.7482, 0.6523], ["O", 0.0607, 0.0206, 0.7428], ["Al", 0.3836, 0.3233, 0.6516], ["O", 0.7913, 0.6119, 0.9569], ["Si", 0.2429, 0.2512, 0.8819], ["N", 0.1124, 0.2845, 0.8718], ["Si", 0.6747, 0.7594, 0.8415], ["Si", 0.052, 0.9712, 0.8912], ["O", 0.463, 0.6215, 0.6149], ["O", 0.2653, 0.2525, 0.7685], ["Al", 0.6507, 0.2661, 0.7922], ["O", 0.6307, 0.208, 0.9139], ["O", 0.3333, 0.9185, 0.6761], ["O", 0.7396, 0.9932, 0.9215]]}, "structure_after_r2scan": {"lattice_angstrom": [[9.567, 5.524, 0.0], [-9.567, 5.524, 0.0], [0.0, 0.0, 47.864]], "sites_fractional": [["Ga", 0.0055, 0.4957, 0.5861], ["Ga", 0.1746, 0.831, 0.5882], ["Ga", 0.9981, 0.0067, 0.5858], ["Ga", 0.1568, 0.3195, 0.5886], ["Ga", 0.3418, 0.6464, 0.5867], ["Ga", 0.3401, 0.1821, 0.5855], ["Ga", 0.4827, 0.4855, 0.588], ["Ga", 0.6764, 0.8275, 0.5876], ["Ga", 0.4966, 0.9927, 0.5885], ["Ga", 0.6712, 0.3323, 0.5787], ["Ga", 0.8348, 0.6664, 0.587], ["Ga", 0.8241, 0.1513, 0.5846], ["N", 0.1756, 0.6645, 0.5747], ["N", 0.3335, 0.0034, 0.5749], ["N", 0.1709, 0.1641, 0.5713], ["N", 0.3243, 0.482, 0.5702], ["N", 0.5041, 0.8288, 0.575], ["N", 0.5096, 0.3356, 0.5704], ["N", 0.6631, 0.6536, 0.574], ["N", 0.83, 0.9913, 0.5701], ["N", 0.6599, 0.1592, 0.5729], ["N", 0.8405, 0.5016, 0.5733], ["N", 0.006, 0.8345, 0.5758], ["N", 0.9904, 0.3245, 0.5731], ["Ga", 0.1691, 0.6668, 0.5327], ["Ga", 0.3331, 0.0011, 0.533], ["Ga", 0.1673, 0.1676, 0.5316], ["Ga", 0.3321, 0.4974, 0.5313], ["Ga", 0.5013, 0.8326, 0.5332], ["Ga", 0.4994, 0.3344, 0.5305], ["Ga", 0.6652, 0.6644, 0.533], ["Ga", 0.8328, 0.9983, 0.5309], ["Ga", 0.6655, 0.1636, 0.5313], ["Ga", 0.836, 0.5023, 0.5314], ["Ga", 0.0017, 0.8349, 0.5331], ["Ga", 0.0001, 0.3321, 0.5324], ["N", 0.0, 0.5, 0.5186], ["N", 0.1667, 0.8333, 0.5186], ["N", 0.0, 0.0, 0.5186], ["N", 0.1667, 0.3333, 0.5186], ["N", 0.3333, 0.6667, 0.5186], ["N", 0.3333, 0.1667, 0.5186], ["N", 0.5, 0.5, 0.5186], ["N", 0.6667, 0.8333, 0.5186], ["N", 0.5, 0.0, 0.5186], ["N", 0.6667, 0.3333, 0.5186], ["N", 0.8333, 0.6667, 0.5186], ["N", 0.8333, 0.1667, 0.5186], ["Ga", 0.0, 0.5, 0.4777], ["Ga", 0.1667, 0.8333, 0.4777], ["Ga", 0.0, 0.0, 0.4777], ["Ga", 0.1667, 0.3333, 0.4777], ["Ga", 0.3333, 0.6667, 0.4777], ["Ga", 0.3333, 0.1667, 0.4777], ["Ga", 0.5, 0.5, 0.4777], ["Ga", 0.6667, 0.8333, 0.4777], ["Ga", 0.5, 0.0, 0.4777], ["Ga", 0.6667, 0.3333, 0.4777], ["Ga", 0.8333, 0.6667, 0.4777], ["Ga", 0.8333, 0.1667, 0.4777], ["N", 0.1667, 0.6667, 0.4643], ["N", 0.3333, 1.0, 0.4643], ["N", 0.1667, 0.1667, 0.4643], ["N", 0.3333, 0.5, 0.4643], ["N", 0.5, 0.8333, 0.4643], ["N", 0.5, 0.3333, 0.4643], ["N", 0.6667, 0.6667, 0.4643], ["N", 0.8333, 1.0, 0.4643], ["N", 0.6667, 0.1667, 0.4643], ["N", 0.8333, 0.5, 0.4643], ["N", 0.0, 0.8333, 0.4643], ["N", 1.0, 0.3333, 0.4643], ["Ga", 0.1667, 0.6667, 0.4234], ["Ga", 0.3333, 1.0, 0.4234], ["Ga", 0.1667, 0.1667, 0.4234], ["Ga", 0.3333, 0.5, 0.4234], ["Ga", 0.5, 0.8333, 0.4234], ["Ga", 0.5, 0.3333, 0.4234], ["Ga", 0.6667, 0.6667, 0.4234], ["Ga", 0.8333, 1.0, 0.4234], ["Ga", 0.6667, 0.1667, 0.4234], ["Ga", 0.8333, 0.5, 0.4234], ["Ga", 0.0, 0.8333, 0.4234], ["Ga", 1.0, 0.3333, 0.4234], ["N", 0.0, 0.5, 0.41], ["N", 0.1667, 0.8333, 0.41], ["N", 0.0, 0.0, 0.41], ["N", 0.1667, 0.3333, 0.41], ["N", 0.3333, 0.6667, 0.41], ["N", 0.3333, 0.1667, 0.41], ["N", 0.5, 0.5, 0.41], ["N", 0.6667, 0.8333, 0.41], ["N", 0.5, 0.0, 0.41], ["N", 0.6667, 0.3333, 0.41], ["N", 0.8333, 0.6667, 0.41], ["N", 0.8333, 0.1667, 0.41], ["Ga", 0.0, 0.5, 0.3691], ["Ga", 0.1667, 0.8333, 0.3691], ["Ga", 0.0, 0.0, 0.3691], ["Ga", 0.1667, 0.3333, 0.3691], ["Ga", 0.3333, 0.6667, 0.3691], ["Ga", 0.3333, 0.1667, 0.3691], ["Ga", 0.5, 0.5, 0.3691], ["Ga", 0.6667, 0.8333, 0.3691], ["Ga", 0.5, 0.0, 0.3691], ["Ga", 0.6667, 0.3333, 0.3691], ["Ga", 0.8333, 0.6667, 0.3691], ["Ga", 0.8333, 0.1667, 0.3691], ["N", 0.1667, 0.6667, 0.3558], ["N", 0.3333, 1.0, 0.3558], ["N", 0.1667, 0.1667, 0.3558], ["N", 0.3333, 0.5, 0.3558], ["N", 0.5, 0.8333, 0.3558], ["N", 0.5, 0.3333, 0.3558], ["N", 0.6667, 0.6667, 0.3558], ["N", 0.8333, 1.0, 0.3558], ["N", 0.6667, 0.1667, 0.3558], ["N", 0.8333, 0.5, 0.3558], ["N", 0.0, 0.8333, 0.3558], ["N", 1.0, 0.3333, 0.3558], ["H", 0.3333, 1.0, 0.3345], ["H", 0.1667, 0.1667, 0.3345], ["H", 0.3333, 0.5, 0.3345], ["H", 0.5, 0.8333, 0.3345], ["H", 0.6667, 0.6667, 0.3345], ["H", 0.6667, 0.1667, 0.3345], ["H", 0.8333, 0.5, 0.3345], ["H", 0.0, 0.8333, 0.3345], ["H", 1.0, 0.3333, 0.3345], ["Ga", 0.9982, 0.5081, 0.0003], ["Ga", 0.166, 0.8381, 1.0], ["Ga", 0.9943, 0.0093, 0.999], ["Ga", 0.1695, 0.3416, 0.0018], ["Ga", 0.3331, 0.6702, 0.0027], ["Ga", 0.3236, 0.1657, 0.999], ["Ga", 0.4986, 0.5071, 0.9989], ["Ga", 0.671, 0.8378, 0.0014], ["Ga", 0.507, 0.0039, 0.9962], ["Ga", 0.6666, 0.3368, 0.0009], ["Ga", 0.8267, 0.6633, 0.9969], ["Ga", 0.8281, 0.1695, 0.0022], ["N", 0.1648, 0.6736, 0.0143], ["N", 0.3375, 0.0047, 0.0117], ["N", 0.1627, 0.1706, 0.0139], ["N", 0.3358, 0.5039, 0.0152], ["N", 0.504, 0.841, 0.013], ["N", 0.4934, 0.3352, 0.0109], ["N", 0.666, 0.6665, 0.013], ["N", 0.834, 0.0052, 0.0159], ["N", 0.6594, 0.1682, 0.0142], ["N", 0.8307, 0.5057, 0.0147], ["N", 0.9954, 0.8371, 0.0099], ["N", 0.9997, 0.3394, 0.0125], ["Ga", 0.1658, 0.6674, 0.0545], ["Ga", 0.3354, 0.001, 0.0532], ["Ga", 0.1658, 0.1667, 0.0543], ["Ga", 0.3344, 0.5004, 0.055], ["Ga", 0.5015, 0.836, 0.0539], ["Ga", 0.4988, 0.3337, 0.0531], ["Ga", 0.667, 0.6661, 0.0538], ["Ga", 0.8339, 0.0005, 0.0551], ["Ga", 0.6644, 0.1659, 0.0543], ["Ga", 0.833, 0.5013, 0.0544], ["Ga", 0.9983, 0.8332, 0.0529], ["Ga", 0.9999, 0.3343, 0.054], ["N", 0.0, 0.5, 0.0676], ["N", 0.1667, 0.8333, 0.0676], ["N", 0.0, 0.0, 0.0676], ["N", 0.1667, 0.3333, 0.0676], ["N", 0.3333, 0.6667, 0.0676], ["N", 0.3333, 0.1667, 0.0676], ["N", 0.5, 0.5, 0.0676], ["N", 0.6667, 0.8333, 0.0676], ["N", 0.5, 0.0, 0.0676], ["N", 0.6667, 0.3333, 0.0676], ["N", 0.8333, 0.6667, 0.0676], ["N", 0.8333, 0.1667, 0.0676], ["Ga", 0.0, 0.5, 0.1085], ["Ga", 0.1667, 0.8333, 0.1085], ["Ga", 0.0, 0.0, 0.1085], ["Ga", 0.1667, 0.3333, 0.1085], ["Ga", 0.3333, 0.6667, 0.1085], ["Ga", 0.3333, 0.1667, 0.1085], ["Ga", 0.5, 0.5, 0.1085], ["Ga", 0.6667, 0.8333, 0.1085], ["Ga", 0.5, 0.0, 0.1085], ["Ga", 0.6667, 0.3333, 0.1085], ["Ga", 0.8333, 0.6667, 0.1085], ["Ga", 0.8333, 0.1667, 0.1085], ["N", 0.1667, 0.6667, 0.1219], ["N", 0.3333, 1.0, 0.1219], ["N", 0.1667, 0.1667, 0.1219], ["N", 0.3333, 0.5, 0.1219], ["N", 0.5, 0.8333, 0.1219], ["N", 0.5, 0.3333, 0.1219], ["N", 0.6667, 0.6667, 0.1219], ["N", 0.8333, 1.0, 0.1219], ["N", 0.6667, 0.1667, 0.1219], ["N", 0.8333, 0.5, 0.1219], ["N", 0.0, 0.8333, 0.1219], ["N", 1.0, 0.3333, 0.1219], ["Ga", 0.1667, 0.6667, 0.1628], ["Ga", 0.3333, 1.0, 0.1628], ["Ga", 0.1667, 0.1667, 0.1628], ["Ga", 0.3333, 0.5, 0.1628], ["Ga", 0.5, 0.8333, 0.1628], ["Ga", 0.5, 0.3333, 0.1628], ["Ga", 0.6667, 0.6667, 0.1628], ["Ga", 0.8333, 1.0, 0.1628], ["Ga", 0.6667, 0.1667, 0.1628], ["Ga", 0.8333, 0.5, 0.1628], ["Ga", 0.0, 0.8333, 0.1628], ["Ga", 1.0, 0.3333, 0.1628], ["N", 0.0, 0.5, 0.1762], ["N", 0.1667, 0.8333, 0.1762], ["N", 0.0, 0.0, 0.1762], ["N", 0.1667, 0.3333, 0.1762], ["N", 0.3333, 0.6667, 0.1762], ["N", 0.3333, 0.1667, 0.1762], ["N", 0.5, 0.5, 0.1762], ["N", 0.6667, 0.8333, 0.1762], ["N", 0.5, 0.0, 0.1762], ["N", 0.6667, 0.3333, 0.1762], ["N", 0.8333, 0.6667, 0.1762], ["N", 0.8333, 0.1667, 0.1762], ["Ga", 0.0, 0.5, 0.217], ["Ga", 0.1667, 0.8333, 0.217], ["Ga", 0.0, 0.0, 0.217], ["Ga", 0.1667, 0.3333, 0.217], ["Ga", 0.3333, 0.6667, 0.217], ["Ga", 0.3333, 0.1667, 0.217], ["Ga", 0.5, 0.5, 0.217], ["Ga", 0.6667, 0.8333, 0.217], ["Ga", 0.5, 0.0, 0.217], ["Ga", 0.6667, 0.3333, 0.217], ["Ga", 0.8333, 0.6667, 0.217], ["Ga", 0.8333, 0.1667, 0.217], ["N", 0.1667, 0.6667, 0.2304], ["N", 0.3333, 1.0, 0.2304], ["N", 0.1667, 0.1667, 0.2304], ["N", 0.3333, 0.5, 0.2304], ["N", 0.5, 0.8333, 0.2304], ["N", 0.5, 0.3333, 0.2304], ["N", 0.6667, 0.6667, 0.2304], ["N", 0.8333, 1.0, 0.2304], ["N", 0.6667, 0.1667, 0.2304], ["N", 0.8333, 0.5, 0.2304], ["N", 0.0, 0.8333, 0.2304], ["N", 1.0, 0.3333, 0.2304], ["H", 0.3333, 1.0, 0.2517], ["H", 0.1667, 0.1667, 0.2517], ["H", 0.3333, 0.5, 0.2517], ["H", 0.5, 0.8333, 0.2517], ["H", 0.6667, 0.6667, 0.2517], ["H", 0.6667, 0.1667, 0.2517], ["H", 0.8333, 0.5, 0.2517], ["H", 0.0, 0.8333, 0.2517], ["H", 1.0, 0.3333, 0.2517], ["Si", 0.8061, 0.009, 0.9517], ["Si", 0.584, 0.367, 0.6963], ["O", 0.3843, 0.3423, 0.8644], ["O", 0.7098, 0.1917, 0.7616], ["O", 0.5348, 0.7518, 0.7569], ["Si", 0.751, 0.3112, 0.8963], ["Si", 0.1916, 0.0063, 0.8105], ["Si", 0.3343, 0.5268, 0.9498], ["O", 0.4787, 0.6552, 0.7045], ["Al", 0.3051, 0.7884, 0.9471], ["Si", 0.1105, 0.5713, 0.6988], ["O", 0.9268, 0.6118, 0.8393], ["Si", 0.8169, 0.1214, 0.755], ["Al", 0.0064, 0.6555, 0.645], ["O", 0.3799, 0.4816, 0.666], ["O", 0.0731, 0.0257, 0.7928], ["O", 0.5841, 0.4707, 0.9124], ["O", 0.765, 0.0832, 0.6207], ["O", 0.1562, 0.521, 0.6697], ["O", 0.6835, 0.3629, 0.8721], ["O", 0.281, 0.4872, 0.8388], ["Si", 0.7822, 0.7436, 0.6444], ["Si", 0.0952, 0.1304, 0.7668], ["Si", 0.0718, 0.1072, 0.6792], ["Si", 0.075, 0.9174, 0.7217], ["O", 0.8623, 0.7547, 0.6729], ["O", 0.6147, 0.7734, 0.8113], ["O", 0.7998, 0.8462, 0.6185], ["Si", 0.5044, 0.0438, 0.9218], ["O", 0.9857, 0.8036, 0.8791], ["Si", 0.2242, 0.9999, 0.9408], ["O", 0.7604, 0.9855, 0.7752], ["Si", 0.1233, 0.4219, 0.8525], ["N", 0.6542, 0.863, 0.8659], ["O", 0.8418, 0.4461, 0.9169], ["N", 0.0023, 0.2168, 0.7558], ["O", 0.9774, 0.0648, 0.9618], ["O", 0.5016, 0.9487, 0.8964], ["Si", 0.9079, 0.1254, 0.6371], ["O", 0.9774, 0.5363, 0.9638], ["Si", 0.9556, 0.7667, 0.8461], ["O", 0.1266, 0.5215, 0.8785], ["O", 0.2432, 0.1217, 0.9627], ["O", 0.5101, 0.2809, 0.7758], ["O", 0.7337, 0.5126, 0.7006], ["Si", 0.4154, 0.4673, 0.839], ["Al", 0.6217, 0.1195, 0.7269], ["O", 0.0855, 0.9554, 0.923], ["O", 0.4976, 0.9087, 0.7889], ["Si", 0.6041, 0.8515, 0.7837], ["O", 0.7612, 0.0877, 0.7228], ["Al", 0.6503, 0.611, 0.9339], ["N", 0.2552, 0.7002, 0.7152], ["O", 0.5889, 0.2369, 0.7098], ["O", 0.8549, 0.6555, 0.6273], ["Si", 0.311, 0.8707, 0.7094], ["O", 0.4316, 0.4281, 0.8071], ["O", 0.0834, 0.9775, 0.6907], ["Si", 0.4502, 0.9811, 0.8126], ["O", 0.3785, 0.3219, 0.6146], ["O", 0.2013, 0.8629, 0.9605], ["O", 0.2522, 0.4233, 0.7217], ["O", 0.2258, 0.9293, 0.7263], ["O", 0.9989, 0.2297, 0.9241], ["Si", 0.3423, 0.8555, 0.6463], ["O", 0.1813, 0.0764, 0.8732], ["O", 0.2394, 0.7306, 0.9148], ["O", 0.9237, 0.0332, 0.6613], ["N", 0.0032, 0.4043, 0.8296], ["Si", 0.8261, 0.4779, 0.9491], ["O", 0.2484, 0.2461, 0.914], ["N", 0.0046, 0.6265, 0.6827], ["O", 0.1795, 0.7879, 0.6302], ["Al", 0.4395, 0.7499, 0.7287], ["Si", 0.7518, 0.8934, 0.8962], ["O", 0.4761, 0.9587, 0.9533], ["O", 0.2996, 0.954, 0.7999], ["O", 0.0956, 0.8811, 0.831], ["Si", 0.4977, 0.861, 0.869], ["O", 0.6986, 0.3443, 0.9641], ["Si", 0.9045, 0.4693, 0.8254], ["N", 0.5753, 0.5781, 0.8521], ["Al", 0.1287, 0.2096, 0.941], ["Al", 0.5838, 0.4487, 0.8774], ["O", 0.96, 0.2792, 0.6502], ["Si", 0.3825, 0.2828, 0.7911], ["Si", 0.2605, 0.6205, 0.8969], ["O", 0.1839, 0.4445, 0.6185], ["O", 0.4472, 0.9735, 0.6254], ["Si", 0.3938, 0.4891, 0.7034], ["O", 0.4392, 0.9061, 0.8424], ["O", 0.9946, 0.5083, 0.6264], ["O", 0.2096, 0.1965, 0.6608], ["O", 0.3572, 0.0452, 0.9212], ["O", 0.728, 0.8508, 0.9654], ["O", 0.0253, 0.4271, 0.7176], ["O", 0.3103, 0.5296, 0.9168], ["Si", 0.4618, 0.638, 0.649], ["O", 0.7675, 0.1139, 0.9672], ["O", 0.5314, 0.3377, 0.6639], ["Si", 0.0778, 0.434, 0.6425], ["O", 0.7252, 0.7534, 0.9115], ["O", 0.3877, 0.7006, 0.8755], ["O", 0.4921, 0.5464, 0.9591], ["O", 0.0522, 0.2055, 0.701], ["O", 0.0234, 0.1437, 0.6132], ["O", 0.6235, 0.6834, 0.655], ["Si", 0.0809, 0.3179, 0.7253], ["Si", 0.8797, 0.6558, 0.6968], ["N", 0.3182, 0.6539, 0.9649], ["N", 0.9217, 0.0136, 0.8882], ["Si", 0.9586, 0.1915, 0.8916], ["O", 0.3042, 0.1696, 0.8167], ["O", 0.8285, 0.7904, 0.8375], ["O", 0.2187, 0.3665, 0.9631], ["O", 0.4727, 0.9379, 0.7222], ["O", 0.7868, 0.4157, 0.8024], ["O", 0.5689, 0.1404, 0.8153], ["O", 0.8415, 0.2393, 0.8845], ["O", 0.9446, 0.7569, 0.7238], ["O", 0.4678, 0.4, 0.7106], ["O", 0.3979, 0.7427, 0.6516], ["O", 0.055, 0.0189, 0.7417], ["Al", 0.3752, 0.3197, 0.6514], ["O", 0.7846, 0.6073, 0.9571], ["Si", 0.2319, 0.2402, 0.8805], ["N", 0.1033, 0.2753, 0.8699], ["Si", 0.6667, 0.7486, 0.8418], ["Si", 0.043, 0.9616, 0.8901], ["O", 0.4589, 0.6184, 0.6149], ["O", 0.2588, 0.2508, 0.7679], ["Al", 0.6473, 0.2634, 0.7895], ["O", 0.6317, 0.1958, 0.9171], ["O", 0.3237, 0.9115, 0.676], ["O", 0.733, 0.9862, 0.9212]]}, "definitions": "The barrier for holes is the channel's valence edge less the insulator's, and that for electrons is the insulator's conduction edge less the channel's. By our own rule, the glass's valence edge passes over one filled level for every 20 anions, which in oxides usually puts it 0.2 to 0.7 eV under the highest, and with nitrogen can put it further. Its conduction edge passes over up to as many empty levels that are spread over fewer than ten atoms.", "run_times": ["r²SCAN and HSE06 on the channel's crystal (4 atoms): 11 s on 16 vCPUs (Intel Xeon).", "melt, quench and vibrations of the glass with PET-MAD, 6 runs (118 atoms): 1,769 to 3,896 s each on 4 vCPUs (AMD EPYC).", "r²SCAN relaxation of the glass in the DFT code, 6 runs (118 atoms): 90 to 330 s each on 16 vCPUs (AMD EPYC, Intel Xeon).", "levels of the glass in the DFT code, once with HSE06 and twice with dielectric-dependent PBE0, 6 runs (118 atoms): 316 to 517 s each on 16 vCPUs (AMD EPYC, Intel Xeon).", "melt and quench of the insulator on the channel with PET-MAD, 10 runs (303 atoms): 811 to 2,519 s each on 16 vCPUs (AMD EPYC, Intel Xeon).", "r²SCAN relaxation of the stack in the DFT code, 10 runs (393 atoms): 406 to 1,847 s each on 16 vCPUs (AMD EPYC, Intel Xeon)."]}